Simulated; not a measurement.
{"formula": "LaCu3Fe4O12", "space_group": "Im-3", "property": "magnetic ordering temperature, exchange couplings and magnons", "method": {"name": "r²SCAN linear response, with a classical Monte Carlo", "program": "The DFT code and UppASD 6.0.2"}, "notes": ["The spins are turned slightly, with all the electrons free to relax, and the energy is mapped on E = −Σ J e·e over pairs of unit vectors, so a positive J favours parallel spins.", "The magnons are from linear spin-wave theory without anisotropy.", "The response leaves out the U with which the crystal was relaxed.", "The Curie–Weiss temperature is much rougher than an ordering temperature, and can have the wrong sign where couplings compete.", "A coupling's neighbours are the number of such pairs that an atom of its first site has, on average.", "With the same couplings, quantum spins S would have mean-field and Curie–Weiss temperatures (S + 1)/S times as large as these classical ones.", "The remaining notes are on the crystal's structure and ground state.", "The measured crystal that matches it was made under high pressure, and may be only metastable at normal pressure.", "In our tests on oxides, the gap in r²SCAN with a U missed measured ones by 0.5 eV on average, and was about as often too wide as too narrow.", "r²SCAN+U can choose the wrong magnetic order, or give one to a crystal that really has none."], "values": {"neel_temperature_K": 534, "mean_field_temperature_K": 734, "curie_weiss_temperature_K": -743, "model_keeps_the_order": true, "magnon_bandwidth_meV": 86, "fastest_magnon_speed_km_per_s": 27, "mean_spins_with_what_they_induce_μB": {"Fe": 4.72}, "chief_couplings": [{"pair": "Fe–Fe", "distance_Å": 3.71, "neighbours": 6, "spins": "opposed", "J_meV": -31.1}, {"pair": "Fe–Fe", "distance_Å": 5.25, "neighbours": 6, "spins": "parallel", "J_meV": -1.7}, {"pair": "Fe–Fe", "distance_Å": 5.25, "neighbours": 6, "spins": "parallel", "J_meV": 0.9}, {"pair": "Fe–Fe", "distance_Å": 7.42, "neighbours": 6, "spins": "parallel", "J_meV": 1.2}]}, "measured": ["The measured magnetic order of its Fe atoms is antiferromagnetic, from the magnetic susceptibility (quoted by Lee et al., arXiv:0904.4809, 2009).", "The measured Néel temperature of its Fe atoms is 393 K, together with a charge transfer between Cu and Fe (quoted by Etani et al., Journal of the American Chemical Society, 2013).", "A real order can be non-collinear, or repeat over a longer distance than any of the few arrangements that are calculated.", "Measured: Néel temperature 370 K (perovskite, approximate)."], "structure": {"cell": {"a": 7.425}, "sites": [["La", "2a", 0, 0, 0], ["Cu", "6b", 0, 0.5, 0.5], ["Fe", "8c", 0.25, 0.25, 0.25], ["O", "24g", 0, 0.1673, 0.313]], "relaxed_in": "r²SCAN+U (U = 2.5 eV on Fe)", "starting_structure": "a measured one from the Crystallography Open Database"}, "ground_state": {"method": "r²SCAN+U", "program": "dft", "energy_above_hull_meV_per_atom": 0, "magnetic_order": "antiferromagnetic"}, "notes_on_the_results": {"notes": ["In this calculation it is an insulator.", "All of one atom's couplings add up to: Fe +190 meV. In such a sum each counts as positive where it favours this order. The model fades them out between 7 and 14 Å, and each sum is of the faded ones, though the chief couplings are given whole. In the model, parallel spins lie 191 meV per spin above this order, with the structure held.", "In the model this order is stable against every small turn, so no spiral, canting or other order lies lower.", "The response is on a k-mesh of 125 points, with a smearing of 0.05 eV.", "For Cr, Mn, Fe and Ni, r²SCAN's couplings are usually too strong (judging by Alaei et al., arXiv:2504.15764). Classical spins order too low, which partly hides that in the temperature."]}, "run_times": {"this_property": ["r²SCAN single point (40 atoms, 54 k-points, spin-polarised, light settings): 7 s on 16 vCPUs (AMD EPYC).", "r²SCAN single point with exchange couplings (40 atoms, 5×5×5 k-mesh, spin-polarised): 6.1 min on 16 vCPUs (Intel Xeon).", "UppASD, classical Heisenberg Monte Carlo temperature scan with the model's ground state and spin waves (8 spins and 1,000 couplings per cell, supercells of some thousands of spins): 3.0 min on 2 vCPUs (AMD EPYC).", "Together these used 1.8 vCPU-hours."]}}